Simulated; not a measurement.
{"formula": "Rb5CuCl6", "space_group": "C2/m", "property": "band gap", "method": {"name": "HSE06, without phonons or spin–orbit coupling, but for the values that name the coupling", "program": "dft"}, "notes": ["Coordinates of k are in the reciprocal axes of the conventional cell.", "The remaining notes are on the crystal's structure and ground state.", "r²SCAN binds monovalent Cu in halides too weakly against divalent Cu and the metal, by 0.3 to 0.5 eV for each Cu atom in our tests against measurement. So it makes the real CuCl, CuBr and CuI unstable, and halides with less Cu too stable."], "structure": {"cell": {"a": 7.842, "b": 13.574, "c": 7.837, "beta": 107.05}, "sites": [["Rb", "2a", 0, 0, 0], ["Rb", "4g", 0, 0.3435, 0], ["Rb", "4h", 0, 0.1777, 0.5], ["Cu", "2d", 0, 0.5, 0.5], ["Cl", "4i", 0.3188, 0, 0.6627], ["Cl", "8j", 0.233, 0.1702, 0.2319]], "relaxed_in": "r²SCAN+rVV10", "starting_structure": "a calculated one from the Alexandria database"}, "values": {"band_gap_eV": 4.18, "gap_type": "indirect, but nearly direct", "valence_top_at": "zone-boundary point k = (0.5, 0.5, 0)", "conduction_bottom_at": "Γ", "least_direct_gap_eV": 4.21, "least_direct_gap_at": "Γ", "band_gap_with_spin_orbit_eV": 4.15}, "ground_state": {"method": "r²SCAN+rVV10", "program": "dft", "energy_above_hull_meV_per_atom": 86, "band_gap_eV": 2.85, "magnetic_order": "none"}, "notes_on_the_results": {"notes": ["The gap with spin–orbit coupling is HSE06's, less the 0.03 eV that the coupling takes from the gap in r²SCAN on this structure."], "on_the_method": {"known_error": "In our tests on ten ionic halides to which it gave 4 to 6 eV, HSE06 was 1.1 to 2.6 eV narrower than the measured band gap."}}, "run_times": {"this_property": ["HSE06 single point with band energies (12 atoms, 3×3×3 k-mesh, bands at 6 k-points): 21 s on 16 vCPUs (Intel Xeon).", "r²SCAN single point (12 atoms, 3×3×3 k-mesh): 11 s on 4 vCPUs (Intel Xeon).", "r²SCAN single point (12 atoms, 5×5×5 k-mesh): 14 s on 16 vCPUs (Intel Xeon).", "r²SCAN single point with band energies (12 atoms, 3×3×3 k-mesh, bands at 81 k-points): 9 s on 16 vCPUs (Intel Xeon).", "r²SCAN single point with band energies (12 atoms, 3×3×3 k-mesh, bands at 34 k-points): 21 s on 4 vCPUs (Intel Xeon).", "r²SCAN+SOC single point with band energies (12 atoms, 3×3×3 k-mesh, with a search for the band edges over many further k-points): 11 s on 16 vCPUs (Intel Xeon).", "Together these used 17 vCPU-minutes.", "Of these, the runs added for a study of the band edges with spin–orbit coupling (methods run: r²SCAN, r²SCAN+SOC) used 11 vCPU-minutes.", "A calculation may also rest on runs that weren't added for it."]}}